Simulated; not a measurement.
{"formula": "BaVOF4", "space_group": "Fdd2", "property": "magnetic ordering temperature, exchange couplings and magnons", "method": {"name": "r²SCAN+U (U = 1 eV on V) fit to collinear orders' energies, with a classical Monte Carlo", "program": "The DFT code and UppASD 6.0.2", "known_error": "On oxides and fluorides with a U it was mostly too low, and came within a quarter of the measured ordering temperature for 7 of 9 in our first test but only 1 of 11 in a second, where it gave 0.1 to 2 times the measured one, and it was far too high for a ferromagnetic iodide."}, "notes": ["These values belong to the calculated collinear order, which may well not be the real one, and another order would have others.", "The couplings are from the energies of collinear orders, with the relaxed crystal held. 13 runs were made, in cells of up to 56 atoms. The k-meshes have 15 to 25 points.", "The model leaves out anisotropy, which can hold a collinear order against a small gain.", "The Curie–Weiss temperature is much rougher than an ordering temperature, and can have the wrong sign where couplings compete.", "A coupling's neighbours are the number of such pairs that an atom of its first site has, on average.", "With the same couplings, quantum spins S would have mean-field and Curie–Weiss temperatures (S + 1)/S times as large as these classical ones.", "With a U the couplings and magnons may still be too strong. Classical spins order too low, which can hide that in the temperature.", "The remaining notes are on the crystal's structure and ground state.", "A real form can lie above another if it is made at high pressure or temperature. DFT can also misrank two forms, as r²SCAN puts rutile above anatase, and hcp Co above bcc.", "In our tests on five chlorides and bromides, the gap in r²SCAN with a U was up to 1.5 eV too narrow. We have tested no fluoride, whose gap may be several eV too narrow.", "r²SCAN+U can choose the wrong magnetic order, or give one to a crystal that really has none.", "A U can give moments to a compound with one d electron that really has none, as it does the metal SrVO₃, and VO₂, whose ions really pair."], "caution": "Some of these results are doubtful; see the notes after them.", "values": {"curie_temperature_K": null, "mean_field_temperature_K": null, "curie_weiss_temperature_K": 1.8, "model_keeps_the_order": false, "magnon_bandwidth_meV": null, "mean_spins_with_what_they_induce_μB": {"V": 1.0}, "chief_couplings": [{"pair": "V–V", "distance_Å": 3.78, "neighbours": 2, "J_meV": 0.26}, {"pair": "V–V", "distance_Å": 5.39, "neighbours": 2, "J_meV": 0.03}, {"pair": "V–V", "distance_Å": 5.78, "neighbours": 1, "J_meV": -0.04}, {"pair": "V–V", "distance_Å": 5.82, "neighbours": 1, "J_meV": -0.06}]}, "structure": {"cell": {"a": 7.869, "b": 27.661, "c": 7.36}, "sites": [["Ba", "16b", 0.0088, 0.1955, 0], ["V", "16b", -0.002, 0.1729, 0.5045], ["O", "16b", 0.0897, 0.4536, 0.8195], ["F", "16b", 0.0172, 0.1186, 0.6775], ["F", "16b", 0.0888, 0.2811, 0.8347], ["F", "16b", 0.083, 0.1376, 0.3018], ["F", "16b", 0.0861, 0.0493, 0.9205]], "relaxed_in": "r²SCAN+U (U = 1 eV on V)", "starting_structure": "a measured one from the Crystallography Open Database"}, "ground_state": {"method": "r²SCAN+U", "program": "dft", "energy_above_hull_meV_per_atom": 15, "magnetic_order": "ferromagnetic", "kind_of_order_is_decided_in_this_method": false}, "notes_on_the_results": {"notes": ["They are fitted to E = −Σ J e·e over pairs of unit vectors, so a positive J favours parallel spins. There are 7 couplings, out to 6.4 Å, which take in those of longer bonds. Of the couplings, 3 are too small to tell from none, and taken as none. The fit misses the energies by 0.01 meV per spin, where those energies span 0.61 meV per spin. One of the orders lies 0.09 meV per spin below the calculated order.", "All of one atom's couplings add up to: V +0.48 meV.", "Cooled in UppASD, the model ends in another collinear order, 0.09 meV per spin below this order. That gain is 28.1% of the cooled state's energy. In that state the V–V pairs at 5.78 Å that are parallel in this order have a mean cosine of −1.00, and the V–V pairs at 5.82 Å that are parallel in this order have a mean cosine of −1.00.", "In a classical Monte Carlo (UppASD) the cooled state orders at 1.4 K, against 2.6 K in mean field. Since that state isn't the collinear order that was calculated, neither of its temperatures is given as a value.", "The remaining notes are on the crystal's structure and ground state.", "The crystal lies 15 meV per atom above another structure of this formula, one built by analogy with a form of BaTiOF₄, in space group Pca2_1.", "The magnetic order is undecided, since the lowest states are too close to rank with confidence."]}, "run_times": {"this_property": ["r²SCAN+U single point, 12 runs (spin-polarised): from 13 s (28 atoms, 25 k-points) to 47 s (56 atoms, 16 k-points) on 16 vCPUs (AMD EPYC), summing to 5.9 min.", "r²SCAN+U single point (28 atoms, 25 k-points, spin-polarised): 45 s on 4 vCPUs (AMD EPYC).", "UppASD, classical Heisenberg Monte Carlo temperature scan with the model's ground state (4 spins and 12 couplings per cell, supercells of some thousands of spins): 28 s on 16 vCPUs (AMD EPYC).", "Together these used 1.8 vCPU-hours."]}}